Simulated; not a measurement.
{"formula": "TmCuAs2", "space_group": "P4/nmm", "property": "phonon-limited electrical resistivity", "method": {"name": "Harmonic phonons and their coupling to the electrons by linear response in r²SCAN, without spin–orbit coupling, and then the Boltzmann equation, whose result our own script scales to the converged plasma energy", "program": "our DFT code", "known_error": "In our tests it gave 0.35 to 1.6 times the measured resistivities of 37 compounds, and typically 0.85 times, but no crystal in those tests has 4f moments."}, "notes": ["The mesh of phonons stands for a supercell 15 Å wide. The electrons' smearing of 0.4 eV, with which the phonons were calculated, can hide a weak charge-density wave. For the sums over the Fermi surface, the phonons and their coupling were interpolated onto a much denser mesh.", "The resistivity that is given without an axis is the inverse of the conductivity's mean over directions, the mean free path is a mean too, and the plasma energy a root mean square.", "The 4f moments of Tm, which would scatter the carriers too, are left out.", "In our tests on 20 superconductors, λ in r²SCAN was typically 1.5 times the value inferred from experiment.", "The remaining notes are on the crystal's structure and ground state.", "Tm is calculated as trivalent, with its 4f electrons held in the core, so their moment and levels are left out. Its PAW file is pslibrary's, regenerated with an added f projector that was set by agreement with VASP."], "caution": "Some of these results are doubtful; see the notes after them.", "values": {"resistivity_300K_microohm_cm": 25, "resistivity_by_axis_300K_microohm_cm": {"a": 17, "c": 230}, "resistivity_rise_300K_percent_per_K": 0.35, "resistivity_77K_microohm_cm": 4.8, "resistivity_of_8nm_wire_along_best_of_three_axes_300K_microohm_cm": 36, "current_weighted_mean_free_path_300K_nm": 11, "drude_lifetime_300K_fs": 6.6, "electronic_thermal_conductivity_by_wiedemann_franz_300K_W_per_m_K": 29, "plasma_energy_eV": 5.4, "plasma_energy_by_axis_eV": {"a": 6.6, "c": 1.3}, "root_mean_square_fermi_speed_1e6_m_per_s": 1.09, "states_of_both_spins_at_fermi_level_per_eV_per_atom": 0.17, "electron_phonon_coupling_lambda": 0.45, "transport_electron_phonon_coupling": 0.97, "phonon_energy_below_which_half_of_the_transport_coupling_lies_meV": 12, "phonon_energy_below_which_half_of_the_resistivity_at_77K_lies_meV": 11}, "structure": {"origin_choice": 2, "cell": {"a": 3.846, "c": 9.772}, "sites": [["Tm", "2c", 0.25, 0.25, 0.2651], ["Cu", "2a", 0.75, 0.25, 0], ["As", "2b", 0.75, 0.25, 0.5], ["As", "2c", 0.25, 0.25, 0.838]], "relaxed_in": "r²SCAN", "starting_structure": "a measured one from the Crystallography Open Database"}, "ground_state": {"method": "r²SCAN", "program": "our DFT code", "energy_above_hull_meV_per_atom": 0, "magnetic_order_without_4f_moments": "none"}, "notes_on_the_results": {"notes": ["The density of states is averaged over much less than 0.1 eV, and a mean over that range differs from it.", "In μΩ cm, the resistivity is 1207 times the transport coupling, λ_tr, over the square of the plasma energy in eV, times 0.98 for how fully 300 K excites the phonons, and times 0.64 for the rest: the current favours the states that scatter least, and the bands change within kT of the Fermi level. The rise with temperature and the value at 77 K are by Ziman's formula, which at 77 K lay 10 to 80% above the full Boltzmann equation in our tests.", "The wire is a square one along a, the best of three directions at right angles, whose walls scatter every electron diffusely. Wires in other directions may differ: in our two tests on cubic metals, they gave up to 7% more in NiAl, and about twice as much in ReO₃.", "The mean free path isn't scaled to the converged plasma energy, and its convergence with the mesh for the Fermi surface wasn't checked. With an eighth of the points on the mesh for the Fermi surface, the resistivity comes out 4% lower, and changes by up to 4% along single directions, and the wire's differs by 2%. The full mesh's density of states is within 3% of the converged one. There were 2 runs, in which the phonons' mesh, the k-points and the Fermi surface's mesh stood for supercells of the following widths. At 12, 35 and 92 Å, some phonons came out imaginary between the calculated wavevectors, and λ was 0.35. The run at 15, 29 and 117 Å gave this result. Since another run had very soft or imaginary phonons, the crystal may be nearly unstable, and the result is rougher than usual. At q = (0.5, 0, 0.5) and q = (0.5, 0.5, 0.5) in the reciprocal axes of the cell that is given, where a distortion would double the primitive cell, the phonons are merely interpolated, so an instability there could be missed."]}, "run_times": {"this_property": ["Our DFT code, r²SCAN single point, 2 runs (8 atoms): 9 s (72 k-points) and 23 s (588 k-points) on 4 vCPUs (Intel Xeon).", "Our DFT code, r²SCAN relaxation (8 atoms, 256 k-points, 3 steps): 18 s on 4 vCPUs (Intel Xeon).", "Our DFT code, r²SCAN DFPT electron–phonon coupling with its ground state, Boltzmann resistivity and Eliashberg equations, 2 runs (8 atoms): 24 min (128 k-points, 16-point q-mesh, 8,192-point fine k- and q-mesh) and 28 min (486 k-points, 18-point q-mesh, 9,216-point fine k- and q-mesh) on 60 vCPUs (Intel Xeon).", "Together these used 52 vCPU-hours."]}}